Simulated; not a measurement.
{"formula": "K3Ce3GeSe8", "space_group": "R-3m", "property": "magnetic ground state among collinear orders", "method": {"name": "r²SCAN+rVV10", "program": "dft", "known_error": "On compounds of Ce, Yb and the actinides in our tests, it told rightly whether a magnet has a net moment or is an antiferromagnet in 29 of 41, and gave moments to 30 of 43 that have no magnetic order. Its competing phases and elements may have used any of our builds. Put on one zero, their energies agreed within 0.13 meV per atom in nine of ten, but about one magnetic run in fifty ended in another state."}, "notes": ["The moments are spins alone, and a site's is that within a sphere whose radius is about 0.4 of its atom's shortest bond.", "A label such as Se2 counts that element's sites, in the structure's order.", "The polarisation is averaged over about 0.1 eV.", "r²SCAN leaves the 4f electron of trivalent Ce at the Fermi level, which can make an insulator a metal. A partly filled 4f shell has several states in r²SCAN, and a calculation can end in one that is up to 0.1 eV per atom above the lowest.", "r²SCAN+rVV10 can give a metal moments that are too large, or that the real one lacks, and can choose the wrong order.", "The moment on Ce is the spin alone, without the orbital moment, which opposes the spin and is usually larger."], "caution": "Some of these results are doubtful; see the notes after them.", "values": {"magnetic_order": "ferromagnetic", "kind_of_order_is_decided_in_this_method": false, "net_moment_μB_per_formula_unit": 1.0, "magnetisation_T": 0.025, "site_moments_μB": {"Ce": 0.42, "Se2": -0.03}, "spin_polarisation_at_fermi_level_percent": 98, "whole_band_gap_of_the_insulating_spin_eV": 0.91, "list_of_orders": [{"order": "spins opposed in 2/3 of the Ce–Ce pairs at 4.23 Å and 1/3 at 7.93 Å", "energy_meV_per_magnetic_atom": -8.6}, {"order": "parallel spins", "energy_meV_per_magnetic_atom": 0}, {"order": "spins opposed in 2/3 of the Ce–Ce pairs at 4.23 Å and 2/3 at 7.93 Å", "energy_meV_per_magnetic_atom": 2.2}, {"order": "spins opposed in none of the Ce–Ce pairs at 4.23 Å and all at 7.93 Å", "energy_meV_per_magnetic_atom": 29}]}, "structure": {"cell": {"a": 8.454, "c": 22.628}, "sites": [["K", "9d", 0.5, 0, 0.5], ["Ce", "9e", 0.5, 0, 0], ["Ge", "3a", 0, 0, 0], ["Se", "6c", 0, 0, 0.2623], ["Se", "18h", 0.1655, 0.8345, 0.0664]], "relaxed_in": "r²SCAN+rVV10", "starting_structure": "a calculated one from the Alexandria database"}, "ground_state": {"method": "r²SCAN+rVV10", "program": "dft", "energy_above_hull_meV_per_atom": 103}, "notes_on_the_results": {"notes": ["By their coarse meshes of k-points, the list's energies can be several meV off.", "The magnetic order is undecided, since the lowest states are too close to rank with confidence. One of them has a net moment of 0.3 μB per formula unit, and the values are for another.", "This is the lowest state found from five collinear starts. The list's distances and energies, per Ce, are from rougher runs with fewer k-points, on the structure relaxed from parallel spins. With the full k-points, and relaxed only where that promised a gain, the best other state lies 2.2 meV per Ce higher. The list leaves out the state without moments, which lies at +90.", "The ground state's Fermi level lies less than 0.1 eV below a gap of about 0.4 eV, with 2 holes between them for every 15 atoms. It is a half-metal, with its gap in the minority spin."]}}